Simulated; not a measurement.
{"conductor": "Mo (bcc)", "boundary": "Σ11 (332)[1-10] symmetric tilt boundary", "disorientation_deg": 50.5, "guest": "Ta", "series": ["The resistance that guests add to the Σ11 (332)[1-10] symmetric tilt boundary of Mo (bcc)", "The resistance that Ta adds to conductors' grain boundaries"], "method": "Landauer transmission at zero bias between two semi-infinite perfect crystals, from plane-wave PAW DFT in our DFT code, in r²SCAN, PBEsol and LAK (the meta-GGA of Lebeda, Aschebrock and Kümmel), all on one structure. The junction's potential comes from a slab of 72 atoms, with about 15 Å or more of each crystal, k-points that span 38 Å or more, a Gaussian smearing of 0.1 eV and no search for lower electronic states. Each crystal's potential comes from a bulk run of its own. The plane waves fade out smoothly around 450 eV in r²SCAN, 300 eV in PBEsol and 570 eV in LAK. The conductance per area, G, is averaged over the electrons' energies at 300 K, with the atoms at rest, and is summed over 1,377 inequivalent k-points in r²SCAN, which the program refined. With G₁ and G₂ the perfect crystals' ballistic conductances, the specific resistance is 1/G − (1/G₁ + 1/G₂)/2, a formula that takes the arriving electrons' directions to be randomised. 1 fΩ m² is 10⁻¹⁵ Ω m². Those sizes and methods are of the cell with 4.3 guests per nm². The clean boundary has the same cutoffs, in its own repeat.", "structure_found_by": "The clean boundary is flat, ordered and at 0 K. 5,443 trials on interatomic potentials, ranked by the learned potential PET-MAD, proposed its forms. r²SCAN relaxed the best in a periodic bicrystal, whose boundaries are about 13 Å apart, and this is the lowest that ended soundly, or the simplest that ties with it. It was then set between two perfect crystals at r²SCAN's lattice, which were held at the offset of that bicrystal's grains, and r²SCAN relaxed the 19 Å between them again, in a slab with about 7 Å or more of each. At 1.07 guests per nm², a learned potential proposed the guest's sites, r²SCAN relaxed 6 of them, and the lowest sound one was taken. Each denser cell starts from that site in a smaller repeat, with no new search, so it needn't be the lowest form at its coverage, and whether it would form wasn't calculated. Every cell was relaxed as a bicrystal with guests at one of its two boundaries, whose grains could part and slide, and then between perfect crystals as the clean one was. The guests are an ordered array, and not a random one. The dilute guest had no moment over 0.1 μB, so no cell has spin.", "tests": "On 15 ordered grain boundaries in 11 conductors, 25 Å of each crystal in the slab changed the resistance by at most 0.5%. Relaxing a region about 10 Å thicker around each of those boundaries changed its resistance by at most 2%. As a second code, SIESTA with TBtrans repeated 200 of our smaller ordered boundaries in PBEsol, on the same structures and by the same formula. Of those, 95 had a guest, and 183 were drawn at random. It gave no result on 2 more. Our DFT code's whole resistance differed from SIESTA's by a median 1.3%, and by at most 20%. In seven null tests, in which the guest was the host's own atom in a shaken supercell, the resistance came within 1.5% of the clean boundary's, and our margin for a real change is twice that. Without the refined run, what the guests add in the main method moved by a median 0.2% of the clean boundary's resistance, and by at most 3%, in 51 cells of 19 cases. A null test at copper's coherent twin was then 3.6% off, so without that run the margin is 7% at a boundary that reflects under a tenth.", "lab_check": "We found no usable measurement of what a known amount of an impurity adds to a boundary's resistance. On elemental metals' clean boundaries this method missed its lab check, as in earlier studies, since real polycrystals resisted up to several times as much.", "the_dilute_site": {"about": "In r²SCAN, PBEsol and RPBE, on r²SCAN's structures, scaled to each method's lattice, at a fixed length and at 0 K. A negative energy favours the boundary over the guest's lowest site in the bulk. In 20 tests, twice the area moved such an energy by about 0.04 eV on average (3 to 6% of the mean size), and by 0.2 eV at most. The lab check above isn't of these energies.", "sort": "in place of Mo", "distance_from_the_boundary's_plane_A": 0.75, "segregation_energy_eV": {"r²SCAN": -0.11, "PBEsol": -0.11, "RPBE": -0.11}}, "by_coverage": [{"guests_per_nm2": 1.07, "guests'_spacing_along_their_rows_and_between_those_A": [10.3, 9.0], "doubts": ["Some of these results are doubtful; see the notes after them."], "results": {"r²SCAN": {"specific_resistance_fOhm_m2": 0.886, "conductance_per_fOhm_m2": 0.5826, "perfect_crystal's_ballistic_conductance_per_fOhm_m2": 1.2, "percent_of_channels_reflected": 51.6, "program's_estimate_of_the_k_sum's_error_in_the_conductance_percent": 0.8}, "PBEsol": {"specific_resistance_fOhm_m2": 0.858, "conductance_per_fOhm_m2": 0.6026, "perfect_crystal's_ballistic_conductance_per_fOhm_m2": 1.25, "percent_of_channels_reflected": 51.7, "program's_estimate_of_the_k_sum's_error_in_the_conductance_percent": 0.9}, "LAK": {"specific_resistance_fOhm_m2": 0.931, "conductance_per_fOhm_m2": 0.5571, "perfect_crystal's_ballistic_conductance_per_fOhm_m2": 1.16, "percent_of_channels_reflected": 51.9, "program's_estimate_of_the_k_sum's_error_in_the_conductance_percent": 0.8}}, "clean_boundary's_specific_resistance_fOhm_m2": {"r²SCAN": 0.914, "PBEsol": 0.885, "LAK": 0.957}, "added_resistance_fOhm_m2": {"r²SCAN": -0.029, "PBEsol": -0.028, "LAK": -0.026}, "added_as_percent_of_the_clean": {"r²SCAN": -3, "PBEsol": -3, "LAK": -3}, "agreement": "The change is within our margin of 3% in some of the methods.", "in_r²SCAN": {"guest's_neighbours_within_1.25_times_its_shortest_bonds_A": {"Mo": [2.72, 2.72, 2.91, 2.91, 2.92, 2.93, 2.93, 3.06, 3.09, 3.22, 3.23, 3.33]}, "widening_over_the_clean_boundary_A": 0.0, "grains'_slide_from_the_start_A": 0.08, "largest_change_in_a_distance_under_3.5_A_from_the_start_A": 0.05, "guest's_Bader_charge_e": 0.68}, "notes_on_the_results": {"doubts": ["In r²SCAN and PBEsol and LAK this cell or the clean one lacks the second, refined self-consistent run, so their difference is less sure.", "In the transmission's longer slab r²SCAN leaves a force of 0.12 eV/Å on a relaxed atom."]}}, {"guests_per_nm2": 4.3, "guests'_spacing_along_their_rows_and_between_those_A": [4.5, 5.2], "doubts": ["Some of these results are doubtful; see the notes after them."], "results": {"r²SCAN": {"specific_resistance_fOhm_m2": 0.888, "conductance_per_fOhm_m2": 0.5817, "perfect_crystal's_ballistic_conductance_per_fOhm_m2": 1.2, "percent_of_channels_reflected": 51.7, "program's_estimate_of_the_k_sum's_error_in_the_conductance_percent": 0.7}, "PBEsol": {"specific_resistance_fOhm_m2": 0.85, "conductance_per_fOhm_m2": 0.605, "perfect_crystal's_ballistic_conductance_per_fOhm_m2": 1.25, "percent_of_channels_reflected": 51.4, "program's_estimate_of_the_k_sum's_error_in_the_conductance_percent": 0.7}, "LAK": {"specific_resistance_fOhm_m2": 0.935, "conductance_per_fOhm_m2": 0.5556, "perfect_crystal's_ballistic_conductance_per_fOhm_m2": 1.16, "percent_of_channels_reflected": 52.0, "program's_estimate_of_the_k_sum's_error_in_the_conductance_percent": 0.7}}, "clean_boundary's_specific_resistance_fOhm_m2": {"r²SCAN": 0.914, "PBEsol": 0.885, "LAK": 0.957}, "added_resistance_fOhm_m2": {"r²SCAN": -0.026, "PBEsol": -0.035, "LAK": -0.022}, "added_as_percent_of_the_clean": {"r²SCAN": -3, "PBEsol": -4, "LAK": -2}, "agreement": "The change is within our margin of 3% in some of the methods.", "in_r²SCAN": {"guest's_neighbours_within_1.25_times_its_shortest_bonds_A": {"Mo": [2.66, 2.66, 2.9, 2.91, 2.91, 2.92, 3.0, 3.02, 3.15, 3.19, 3.28, 3.29]}, "widening_over_the_clean_boundary_A": 0.01, "grains'_slide_from_the_start_A": 0.23, "largest_change_in_a_distance_under_3.5_A_from_the_start_A": 0.17, "guest's_Bader_charge_e": 0.66}, "notes_on_the_results": {"doubts": ["In r²SCAN and PBEsol and LAK this cell or the clean one lacks the second, refined self-consistent run, so their difference is less sure.", "In the transmission's longer slab r²SCAN leaves a force of 0.13 eV/Å on a relaxed atom."]}}], "the_boundary": {"about": "In r²SCAN, for the clean boundary in the periodic bicrystal. A bond joins atoms within 3.8 Å. An atom is disturbed if its neighbours lie, as a root mean square, over a tenth of the shortest bond from their places in either grain.", "lattice_constants_A": [3.151, 3.151, 3.151], "energy_J_m2": 1.934, "excess_volume_A3_per_A2": 0.22, "repeat's_area_A2": 23.3, "the_boundary's_plane_is": "a glide plane", "disturbed_atoms_per_nm2": 25.8, "net_bonds_missing_per_nm2": 0.0, "shortest_distances_A": {"bicrystal": {"Mo–Mo": 2.53}, "bulk": {"Mo–Mo": 2.73}}}, "structure_at_4.3_guests_per_nm2": {"guest's_place_among_the_atoms_between_counted_from_0": 13, "repeat_in_the_plane_A": [[4.4559, 0.0, 0.0], [0.0, 5.225, 0.0]], "lower_crystal": {"fills_the_heights_below_A": 3.469, "vectors_A": [[-4.4559, 0.0, 0.0], [0.0, -5.225, 0.0], [2.2279, -1.425, 0.6717]], "atoms_A": [["Mo", 2.234, 3.892, 6.492]]}, "atoms_between_A": [["Mo", 2.233, 4.361, 3.806], ["Mo", 0.005, 2.945, 4.487], ["Mo", 2.233, 1.517, 5.15], ["Mo", 0.005, 0.096, 5.813], ["Mo", 2.233, 3.895, 6.495], ["Mo", 0.005, 2.473, 7.153], ["Mo", 2.233, 1.041, 7.847], ["Mo", 0.005, 4.848, 8.484], ["Mo", 2.233, 3.413, 9.179], ["Mo", 0.005, 2.011, 9.832], ["Mo", 2.233, 0.515, 10.568], ["Mo", 0.005, 4.339, 11.048], ["Mo", 0.004, 1.508, 12.314], ["Ta", 2.231, 2.969, 12.336], ["Mo", 0.003, 4.347, 13.593], ["Mo", 2.231, 0.524, 14.083], ["Mo", 0.002, 2.015, 14.805], ["Mo", 2.23, 3.417, 15.459], ["Mo", 0.002, 4.852, 16.156], ["Mo", 2.23, 1.043, 16.794], ["Mo", 0.002, 2.477, 17.482], ["Mo", 2.23, 3.897, 18.147], ["Mo", 0.002, 0.101, 18.83], ["Mo", 2.23, 1.526, 19.489], ["Mo", 0.002, 2.948, 20.164], ["Mo", 2.23, 4.37, 20.841], ["Mo", 0.002, 0.571, 21.498], ["Mo", 2.23, 1.989, 22.175]], "upper_crystal": {"fills_the_heights_above_A": 22.516, "vectors_A": [[4.4559, 0.0, 0.0], [0.0, 5.225, 0.0], [-2.2279, 1.425, 0.6717]], "atoms_A": [["Mo", 2.229, 1.518, 19.493]]}}, "run_times": ["r²SCAN relaxation between two leads, in our DFT code, 2 runs (48 atoms): 47 to 154 s each on 16 vCPUs (AMD EPYC, Intel Xeon 6975P-C).", "r²SCAN relaxation of a bicrystal and its third vector, in our DFT code (152 atoms): 21 s on one H100.", "r²SCAN relaxation of a bicrystal and its third vector, in our DFT code (152 atoms): 144 s on 32 vCPUs (AMD EPYC 9755).", "r²SCAN relaxation between two leads, in our DFT code (192 atoms): 25 s on one H100.", "r²SCAN transmission in our DFT code (288 atoms): 620 s on one H100.", "PBEsol transmission in our DFT code (288 atoms): 573 s on one H100.", "LAK transmission in our DFT code (288 atoms): 642 s on one H100.", "r²SCAN transmission in our DFT code, 2 runs (72 atoms): 1,141 to 2,659 s each on 16 vCPUs (Intel Xeon 6975P-C).", "PBEsol transmission in our DFT code, 2 runs (72 atoms): 1,554 to 2,530 s each on 16 vCPUs (Intel Xeon).", "LAK transmission in our DFT code, 2 runs (72 atoms): 717 to 3,118 s each on 16 vCPUs (AMD EPYC, Intel Xeon).", "r²SCAN relaxation of a bicrystal and its third vector, in our DFT code, 2 runs (38 atoms): 36 to 168 s each on 16 vCPUs (AMD EPYC, Intel Xeon)."]}